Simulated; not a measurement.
{"formula": "Mg2FeSbO6", "space_group": "P2_1/m", "property": "effective masses", "method": {"name": "r²SCAN+U without spin–orbit coupling or phonons, as the bare bands' conductivity masses, averaged over each edge's carriers at 300 K", "program": "The DFT code and BoltzTraP2 26.3.1"}, "notes": ["A carrier's mass is the harmonic mean over directions.", "The distance to the next band is the least at one k-point, among the states within 0.1 eV of the edge.", "The moments are held in their order, which a real crystal may have lost at 300 K. Another order, even of nearly the same energy, can halve or double a heavy mass.", "Values are capped at 50 mₑ. A heavier mass is only rough, and the interpolation's noise can make it far too light.", "These masses can depend strongly on the U, and with the same U two codes differed by a quarter in one of our tests. Real carriers in such a crystal may hop as small polarons, which are left out.", "The remaining notes are on the crystal's structure and ground state.", "In our tests on oxides, the gap in r²SCAN with a U missed measured ones by 0.5 eV on average, and was about as often too wide as too narrow.", "r²SCAN+U can choose the wrong magnetic order, or give one to a crystal that really has none."], "caution": "Some of these results are doubtful; see the notes after them.", "structure": {"cell": {"a": 5.143, "b": 7.54, "c": 5.339, "beta": 90.61}, "sites": [["Mg", "2e", 0.0184, 0.25, 0.5701], ["Mg", "2e", 0.5068, 0.25, 0.0376], ["Fe", "2a", 0, 0, 0], ["Sb", "2d", 0.5, 0, 0.5], ["O", "2e", 0.6384, 0.25, 0.429], ["O", "2e", 0.8787, 0.25, 0.9313], ["O", "4f", 0.1829, 0.0691, 0.3226], ["O", "4f", 0.3283, 0.069, 0.8105]], "relaxed_in": "r²SCAN+U (U = 2.5 eV on Fe)", "starting_structure": "a calculated one from the Alexandria database"}, "values": {"electron_mass_mₑ": 41, "electron_masses_by_direction_mₑ": {"at 10° from c": 26, "at 10° from the normal to the bc plane": 40, "along b": "over 50"}, "electron_density_of_states_mass_mₑ": 28, "effective_density_of_conduction_states_at_300_K_per_cm3": 3.6e+21, "distance_to_the_next_conduction_band_of_its_spin_eV": 0.0, "hole_mass_mₑ": 6.9, "hole_masses_by_direction_mₑ": {"along b": 2.9, "along [101]": 16, "along [10−1]": 30}, "hole_density_of_states_mass_mₑ": 12, "effective_density_of_valence_states_at_300_K_per_cm3": 1e+21, "distance_to_the_next_valence_band_of_its_spin_eV": 0.0}, "ground_state": {"method": "r²SCAN+U", "program": "dft", "energy_above_hull_meV_per_atom": 87, "magnetic_order": "antiferromagnetic"}, "notes_on_the_results": {"notes": ["Electrons: 26.1 mₑ at 10° from c, 40.0 at 10° from the normal to the bc plane and 100 along b, with a harmonic mean of 41.1. Their density-of-states mass, with all bands and valleys, is 27.6 mₑ. Two bands of one spin meet at the edge, to within 5 meV.", "Two bands of one spin meet at the valence top, to within 5 meV.", "The magnetic cell is twice as large as the crystal's primitive cell. That folds the bands, so the next band can be the same one, brought from another wavevector.", "The remaining notes are on the crystal's structure and ground state.", "Another structure of this formula, one from Alexandria in space group R3, lies 71 meV per atom below the crystal."], "on_the_method": {"known_error": "We have no test on magnets or on bands as narrow as its electrons' and holes', whose masses depend strongly on the functional and the U, and whose real carriers often hop as small polarons."}}, "run_times": {"this_property": ["r²SCAN+U single point with band energies, 5 runs (40 atoms, 96 k-points, spin-polarised): from 33 s (bands at 48 k-points) to 2.4 min (bands at 320 k-points) on 16 vCPUs (AMD EPYC), summing to 7.5 min.", "BoltzTraP2, band interpolation and Boltzmann transport (40 atoms, 18 bands, 340 irreducible k-points): 9 s on 4 vCPUs (AMD EPYC).", "Together these used 2.0 vCPU-hours."]}}